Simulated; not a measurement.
{"series": "Ions by the loss of OiPr from Sb(OiPr)X2, in the gas", "what_changes": "the ligand X", "about": "These values are gathered from the members' own records, and the series may have further members that aren't given here. A pair of members is compared in the methods that have both. The methods disagree on it if two put it in opposite orders, each by more than any stated margin, and it's otherwise too close to tell if one is within that margin. Signs are counted likewise. A percentage is null where the mean size is within the margin. Agreement between methods doesn't show that they're right.", "quantities": [{"quantity": "the threshold at 0 K of dissociative attachment, with the electron on what is lost, in eV", "methods_and_checks": ["A threshold is the least energy that an electron has to bring for the parts at rest, with no barrier or resonance calculated, and a negative one means that the step gives out energy. Single points in PySCF, in a triple-zeta basis with diffuse functions (quadruple zeta for CCSD(T)), on ωB97X-D3(BJ) structures, with a shared spin–orbit shift and, unless the value is vertical, zero-point energy. A member may never have been made. Each ion has the lowest form that any start reached. Other isomers weren't searched for, and may lie lower. Thresholds of attachment aren't checked against measurements."], "members": [{"member": "e⁻ + SbH2(OiPr) → SbH2 + OiPr⁻ (X = H)", "ωB97M-V": 1.0, "PBE0-D3(BJ)": 0.99, "r²SCAN-D4": 0.89, "B2GP-PLYP-D3(BJ)": 1.04, "CCSD(T)": 1.03}, {"member": "e⁻ + SbMe2(OiPr) → SbMe2 + OiPr⁻ (X = Me)", "ωB97M-V": 1.28, "PBE0-D3(BJ)": 1.25, "r²SCAN-D4": 1.18, "B2GP-PLYP-D3(BJ)": 1.31, "CCSD(T)": 1.32}, {"member": "e⁻ + SbCl2(OiPr) → SbCl2 + OiPr⁻ (X = Cl)", "ωB97M-V": 1.44, "PBE0-D3(BJ)": 1.41, "r²SCAN-D4": 1.36, "B2GP-PLYP-D3(BJ)": 1.5, "CCSD(T)": 1.51}], "agreement": {"margin": 0.05, "all methods": {"on_each_member's_sign": {"agree": 3, "disagree": 0}, "on_each_pair's_order": {"agree": 3, "disagree": 0}}, "PBE0-D3(BJ) against ωB97M-V": {"on_each_member's_sign": {"agree": 3, "disagree": 0}, "on_each_pair's_order": {"agree": 3, "disagree": 0}, "mean_difference": -0.0233, "mean_absolute_difference_as_percent_of_the_mean_size": 1.9, "mean_absolute_difference_in_changes_between_members_as_percent_of_their_mean_size": 4.5}, "r²SCAN-D4 against ωB97M-V": {"on_each_member's_sign": {"agree": 3, "disagree": 0}, "on_each_pair's_order": {"agree": 3, "disagree": 0}, "mean_difference": -0.0967, "mean_absolute_difference_as_percent_of_the_mean_size": 7.8, "mean_absolute_difference_in_changes_between_members_as_percent_of_their_mean_size": 6.8}, "B2GP-PLYP-D3(BJ) against ωB97M-V": {"on_each_member's_sign": {"agree": 3, "disagree": 0}, "on_each_pair's_order": {"agree": 3, "disagree": 0}, "mean_difference": 0.0433, "mean_absolute_difference_as_percent_of_the_mean_size": 3.5, "mean_absolute_difference_in_changes_between_members_as_percent_of_their_mean_size": 6.8}, "CCSD(T) against ωB97M-V": {"on_each_member's_sign": {"agree": 3, "disagree": 0}, "on_each_pair's_order": {"agree": 3, "disagree": 0}, "mean_difference": 0.0467, "mean_absolute_difference_as_percent_of_the_mean_size": 3.8, "mean_absolute_difference_in_changes_between_members_as_percent_of_their_mean_size": 9.1}}}, {"quantity": "the threshold at 0 K of dissociative ionisation, in eV", "methods_and_checks": ["A threshold is the least energy that an electron has to bring for the parts at rest, with no barrier or resonance calculated, and a negative one means that the step gives out energy. Single points in PySCF, in a triple-zeta basis with diffuse functions (quadruple zeta for CCSD(T)), on ωB97X-D3(BJ) structures, with a shared spin–orbit shift and, unless the value is vertical, zero-point energy. A member may never have been made. Each ion has the lowest form that any start reached. Other isomers weren't searched for, and may lie lower. The check that follows covers only the members that are marked as within it. On 16 measured thresholds of dissociative ionisation (of halomethanes, three hydrides and three carbonyls), ωB97M-V is off by a mean of 0.25 eV (2.1%), which passes the limit of 3% that was set beforehand, as do its trends."], "members": [{"member": "e⁻ + SbH2(OiPr) → SbH2⁺ + OiPr + 2 e⁻ (X = H)", "ωB97M-V": 11.35, "PBE0-D3(BJ)": 11.35, "r²SCAN-D4": 11.44, "B2GP-PLYP-D3(BJ)": 11.43, "CCSD(T)": 11.45}, {"member": "e⁻ + SbMe2(OiPr) → SbMe2⁺ + OiPr + 2 e⁻ (X = Me)", "ωB97M-V": 10.48, "PBE0-D3(BJ)": 10.39, "r²SCAN-D4": 10.46, "B2GP-PLYP-D3(BJ)": 10.56, "CCSD(T)": 10.64}, {"member": "e⁻ + SbCl2(OiPr) → SbCl2⁺ + OiPr + 2 e⁻ (X = Cl)", "ωB97M-V": 11.5, "PBE0-D3(BJ)": 11.37, "r²SCAN-D4": 11.36, "B2GP-PLYP-D3(BJ)": 11.56, "CCSD(T)": 11.62}], "agreement": {"margin": 0.05, "all methods": {"on_each_member's_sign": {"agree": 3, "disagree": 0}, "on_each_pair's_order": {"agree": 2, "disagree": 1}}, "PBE0-D3(BJ) against ωB97M-V": {"on_each_member's_sign": {"agree": 3, "disagree": 0}, "on_each_pair's_order": {"agree": 2, "disagree": 0, "too_close_to_tell": 1}, "mean_difference": -0.0733, "mean_absolute_difference_as_percent_of_the_mean_size": 0.7, "mean_absolute_difference_in_changes_between_members_as_percent_of_their_mean_size": 12.7}, "r²SCAN-D4 against ωB97M-V": {"on_each_member's_sign": {"agree": 3, "disagree": 0}, "on_each_pair's_order": {"agree": 2, "disagree": 1}, "mean_difference": -0.0233, "mean_absolute_difference_as_percent_of_the_mean_size": 0.8, "mean_absolute_difference_in_changes_between_members_as_percent_of_their_mean_size": 22.5}, "B2GP-PLYP-D3(BJ) against ωB97M-V": {"on_each_member's_sign": {"agree": 3, "disagree": 0}, "on_each_pair's_order": {"agree": 3, "disagree": 0}, "mean_difference": 0.0733, "mean_absolute_difference_as_percent_of_the_mean_size": 0.7, "mean_absolute_difference_in_changes_between_members_as_percent_of_their_mean_size": 2.0}, "CCSD(T) against ωB97M-V": {"on_each_member's_sign": {"agree": 3, "disagree": 0}, "on_each_pair's_order": {"agree": 3, "disagree": 0}, "mean_difference": 0.127, "mean_absolute_difference_as_percent_of_the_mean_size": 1.1, "mean_absolute_difference_in_changes_between_members_as_percent_of_their_mean_size": 5.9}}}, {"quantity": "the threshold at 0 K of dissociative attachment, with the electron on what remains, in eV", "methods_and_checks": ["A threshold is the least energy that an electron has to bring for the parts at rest, with no barrier or resonance calculated, and a negative one means that the step gives out energy. Single points in PySCF, in a triple-zeta basis with diffuse functions (quadruple zeta for CCSD(T)), on ωB97X-D3(BJ) structures, with a shared spin–orbit shift and, unless the value is vertical, zero-point energy. A member may never have been made. Each ion has the lowest form that any start reached. Other isomers weren't searched for, and may lie lower. Thresholds of attachment aren't checked against measurements."], "members": [{"member": "e⁻ + SbH2(OiPr) → SbH2⁻ + OiPr (X = H)", "ωB97M-V": 1.4, "PBE0-D3(BJ)": 1.31, "r²SCAN-D4": 1.29, "B2GP-PLYP-D3(BJ)": 1.57, "CCSD(T)": 1.53}, {"member": "e⁻ + SbMe2(OiPr) → SbMe2⁻ + OiPr (X = Me)", "ωB97M-V": 2.17, "PBE0-D3(BJ)": 2.09, "r²SCAN-D4": 2.09, "B2GP-PLYP-D3(BJ)": 2.28, "CCSD(T)": 2.25}, {"member": "e⁻ + SbCl2(OiPr) → SbCl2⁻ + OiPr (X = Cl)", "note": "The methods disagree on the spin of SbCl2⁻: the triplet is lower in PBE0-D3(BJ) and r²SCAN-D4, by up to 0.10 eV. The relaxed SbCl2⁻ is taken as the singlet in every method.", "ωB97M-V": 1.28, "PBE0-D3(BJ)": 1.25, "r²SCAN-D4": 1.3, "B2GP-PLYP-D3(BJ)": 1.45, "CCSD(T)": 1.45}], "agreement": {"margin": 0.05, "all methods": {"on_each_member's_sign": {"agree": 3, "disagree": 0}, "on_each_pair's_order": {"agree": 2, "disagree": 0, "too_close_to_tell": 1}}, "PBE0-D3(BJ) against ωB97M-V": {"on_each_member's_sign": {"agree": 3, "disagree": 0}, "on_each_pair's_order": {"agree": 3, "disagree": 0}, "mean_difference": -0.0667, "mean_absolute_difference_as_percent_of_the_mean_size": 4.1, "mean_absolute_difference_in_changes_between_members_as_percent_of_their_mean_size": 6.7}, "r²SCAN-D4 against ωB97M-V": {"on_each_member's_sign": {"agree": 3, "disagree": 0}, "on_each_pair's_order": {"agree": 2, "disagree": 0, "too_close_to_tell": 1}, "mean_difference": -0.0567, "mean_absolute_difference_as_percent_of_the_mean_size": 4.3, "mean_absolute_difference_in_changes_between_members_as_percent_of_their_mean_size": 14.6}, "B2GP-PLYP-D3(BJ) against ωB97M-V": {"on_each_member's_sign": {"agree": 3, "disagree": 0}, "on_each_pair's_order": {"agree": 3, "disagree": 0}, "mean_difference": 0.15, "mean_absolute_difference_as_percent_of_the_mean_size": 9.3, "mean_absolute_difference_in_changes_between_members_as_percent_of_their_mean_size": 6.7}, "CCSD(T) against ωB97M-V": {"on_each_member's_sign": {"agree": 3, "disagree": 0}, "on_each_pair's_order": {"agree": 3, "disagree": 0}, "mean_difference": 0.127, "mean_absolute_difference_as_percent_of_the_mean_size": 7.8, "mean_absolute_difference_in_changes_between_members_as_percent_of_their_mean_size": 10.1}}}]}